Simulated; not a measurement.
{"formula": "NbVF6", "space_group": "Fm-3m", "property": "band gap", "method": {"name": "HSE06, without phonons or spin–orbit coupling", "program": "dft", "known_error": "In our tests on 44 magnetic insulators of 3d metals, HSE06 missed the measured gap, mostly an edge of absorption, by 0.7 eV on average, and was usually too wide."}, "notes": ["Whether the gap is direct is judged in the zone of the magnetic cell, which is twice as large as the crystal's primitive cell and folds its bands.", "HSE06 can hold up moments and open a false gap in a compound that is really a metal, as many with one d electron or a mixed valence are.", "An atomic sphere holds only a third to three quarters of a 4d or 5d ion's spin.", "The remaining notes are on the crystal's structure and ground state.", "r²SCAN+U can choose the wrong magnetic order, or give one to a crystal that really has none."], "caution": "The crystal's structure or ground state is in some doubt; see the notes after the results.", "values": {"band_gap_eV": 2.04, "gap_type": "indirect, but nearly direct", "least_direct_gap_eV": 2.05, "sizes_of_the_largest_moments_within_atomic_spheres_μB": {"V": 2.22, "Nb": 0.49}}, "structure": {"cell": {"a": 8.072}, "sites": [["Nb", "4a", 0, 0, 0], ["V", "4b", 0.5, 0.5, 0.5], ["F", "24e", 0.2462, 0, 0]], "relaxed_in": "r²SCAN+U (U = 1 eV on V)", "starting_structure": "a calculated one from the Materials Cloud three-dimensional crystals database, as copied in the data set Massive Atomic Diversity"}, "ground_state": {"method": "r²SCAN+U", "program": "dft", "energy_above_hull_meV_per_atom": 11, "band_gap_eV": 0.61, "magnetic_order": "antiferromagnetic"}, "notes_on_the_results": {"notes": ["The remaining notes are on the crystal's structure and ground state.", "Another structure of this formula, one from the Materials Project in space group R-3, lies 5 meV per atom below the crystal.", "In its magnetic order, a distortion strains the crystal by up to 0.7% and shifts atoms by up to 0.03 Å, which is averaged out in the structure that is given."]}, "run_times": {"this_property": ["HSE06 single point (16 atoms, 32 k-points, spin-polarised): 15 s on 16 vCPUs (AMD EPYC)."]}}